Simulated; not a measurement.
{"material": "amorphous As₄₄Se₅₆", "family": "selector and phase-change alloys", "design": {"base": "Se", "second": "As", "second_percent": 44, "third": null, "third_percent": 0, "fourth": null, "fourth_percent": 0}, "nominal_atomic_percent": {"As": 44.0, "Se": 56.0}, "method": "One cell of this glass, which learned potentials quenched from the melt and DFT then relaxed. One cell's values scatter about the glass's. The melts were cooled under a load, which was chosen to bring six trial glasses near their measured densities. So fast a quench leaves more disorder than a real glass has, and the composition may really crystallise or unmix. The cells were relaxed in r²SCAN+rVV10 at one k-point, without spin, first by VASP and then more tightly by our DFT code, which moved this cell's atoms by up to 1.34 Å. The density, the neighbours, the spectrum and HSE06's levels are our DFT code's, of the cells as it left them. The moduli, the formation energy and any dielectric constant are VASP's, of the cells as VASP had left them. A cell counts as relaxed if no force is over 0.15 eV/Å. A learned potential proposes how the ions follow a strain or a field, and directions in which it slides are pinned. That can leave one cell's modulus a fifth too high. The moduli are Voigt's averages, an upper bound. Neighbours are counted within 0.4 Å of the sum of their covalent radii but not across four-membered rings, and their means are over the atoms. The mean bond length averages each kind of bond's median. The formation energy is from the elements' crystals and molecules, whose runs had their own cutoff and k-meshes, with no correction. The electrons' responses are plain r²SCAN's. The spectrum is our DFT code's, of independent electrons on a 2×2×2 mesh, with the empty bands raised by HSE06's shift. Tauc's line is fitted where α is 100,000 to 400,000 per cm. The index is at 1550 nm, from that spectrum alone. The index leaves out the defects' absorption, below the Tauc gap or under 0.25 eV in r²SCAN. From that cut up to the foot of the range of Tauc's fit, or to 0.2 eV above the cut if that is higher, ε₂ is capped by a curve of Tauc's form, (1 − cut/E)², which is scaled to meet the spectrum there, so that ε₂ falls to zero with no step. That shape is a choice. The cut, and the share of ε₂ that the cap keeps, are the whole glass's. A nearly gapless cell's index can be a fifth from the others'. In plain r²SCAN this cell's gap is 0.27 eV at Γ, but 0.20 eV on the spectrum's mesh, so a gap at Γ overstates its band gap.", "check_against_measurements": {"summary": "Against measurements on chalcogenide films and glasses, this method's mean error, and its root-mean-square error in a change, were: density 3% low and 4% (32 cases, and 1 with no value); Young's modulus 14% low and 20% (32 cases); index 7% high and 11% (18 cases); dielectric constant κ 4% high and 24% (8 cases, and 2 with no value); Tauc gap 22% low and 29% (27 cases). Over amorphous materials of all sorts, they were 1% high and 2% for 50 bond lengths, and 1% high and 13% for 53 coordination numbers. Between like materials the Tauc gap did no better than predicting no change. There were too few cases to judge dielectric constant κ. No formation energy or thermal conductivity was compared. The check didn't have the cap on the spectrum, or our DFT code's relaxation, spectra and levels, so the errors with those are untested.", "properties": {"density": {"bar": "met", "least_change_taken_as_resolved": "10%"}, "Young's modulus": {"bar": "missed, with an error in a change of 20%, against a bar of 13% and 44% for predicting no change", "least_change_taken_as_resolved": "22%"}, "refractive index": {"bar": "missed, with an error in a change of 11%, against a bar of 3.5% and 22% for predicting no change", "least_change_taken_as_resolved": "13%"}, "mean bond length": {"bar": "missed, with an error in a change of 2.7% among films, against a bar of 2% and 22% for predicting no change", "least_change_taken_as_resolved": "4%"}, "mean coordination number": {"bar": "missed, with an error in a change of 13% (15% among films), against a bar of 10% and 69% for predicting no change", "least_change_taken_as_resolved": "17%"}}, "failed": {"Tauc gap, between like materials": "an error in a change of 29%, against a bar of 9% and 24% for predicting no change"}}, "atoms_in_the_cell": {"As": 44, "Se": 56}, "density_g_per_cm3": 4.338, "youngs_modulus_gpa": null, "mean_coordination": 2.46, "mean_bond_length_angstrom": 2.431, "formation_energy_ev_per_atom": -0.02, "refractive_index": 2.839, "tauc_gap_ev": 1.549, "bulk_modulus_gpa": null, "shear_modulus_gpa": null, "hse06_gap_between_levels_at_gamma_ev": 0.523, "failures": ["It gave no response to a field. As VASP had left it, its gap in r²SCAN is under 0.25 eV, which is too narrow for a finite field."], "structure_from_the_learned_potential": {"cubic_cell_side_angstrom": 14.253, "positions_angstrom": {"As": [[1.525, 8.674, 5.994], [4.325, 10.826, 0.903], [4.591, 7.37, 6.873], [6.214, 2.876, 4.339], [12.635, 7.892, 4.2], [4.924, 2.117, 7.774], [6.16, 7.58, 0.48], [3.298, 6.146, 12.924], [1.218, 0.488, 0.916], [3.055, 5.527, 2.38], [1.011, 4.267, 1.616], [1.251, 2.89, 3.677], [2.145, 2.658, 8.78], [12.397, 13.001, 13.623], [8.718, 12.363, 10.108], [7.163, 13.166, 4.243], [11.505, 13.015, 2.801], [8.274, 8.907, 11.239], [11.075, 7.122, 12.296], [4.262, 14.197, 0.787], [5.065, 11.569, 6.762], [7.55, 7.669, 4.545], [10.14, 5.502, 2.645], [1.963, 6.08, 9.454], [4.678, 4.274, 1.014], [5.92, 4.371, 7.494], [4.991, 13.631, 9.833], [1.005, 12.637, 11.307], [13.998, 5.148, 10.312], [0.155, 7.705, 12.962], [13.23, 6.554, 6.275], [11.0, 13.286, 9.668], [8.782, 1.981, 2.618], [0.079, 11.067, 8.599], [9.238, 1.691, 11.286], [12.825, 13.187, 6.377], [9.807, 9.118, 13.209], [6.617, 12.744, 12.967], [13.506, 2.65, 6.758], [11.627, 2.859, 0.655], [8.71, 11.23, 4.077], [7.274, 1.436, 8.366], [5.917, 10.225, 8.731], [10.145, 7.446, 7.274]], "Se": [[9.78, 11.541, 1.925], [10.172, 3.873, 11.567], [0.15, 5.31, 12.699], [0.729, 8.365, 3.743], [13.936, 0.62, 13.302], [5.177, 4.825, 5.265], [12.9, 8.202, 11.097], [2.034, 2.661, 0.145], [9.783, 8.378, 5.043], [7.04, 2.408, 10.544], [13.283, 12.098, 1.403], [1.88, 10.69, 10.151], [10.411, 3.331, 3.762], [3.363, 0.406, 11.097], [5.02, 1.206, 5.583], [4.581, 2.436, 2.591], [13.657, 4.024, 4.713], [0.185, 13.417, 9.144], [12.0, 1.069, 5.642], [5.126, 11.298, 10.697], [12.356, 11.623, 4.581], [14.182, 1.032, 2.854], [3.67, 13.129, 7.877], [1.871, 4.68, 7.479], [2.319, 8.14, 11.945], [1.27, 1.399, 6.766], [8.669, 7.569, 0.389], [10.878, 12.299, 7.48], [2.996, 7.416, 0.968], [7.256, 12.579, 6.614], [12.424, 6.3, 2.391], [9.401, 6.88, 10.574], [11.992, 2.669, 12.505], [8.995, 12.553, 12.498], [3.57, 12.402, 13.458], [12.283, 8.525, 7.481], [4.088, 8.635, 8.839], [5.664, 6.7, 12.561], [1.243, 11.051, 6.439], [9.018, 0.433, 4.485], [6.91, 7.996, 6.852], [11.196, 5.333, 6.699], [13.335, 11.335, 12.204], [3.564, 4.782, 10.55], [6.638, 10.821, 0.172], [6.873, 9.762, 3.496], [10.096, 0.999, 0.795], [10.016, 4.643, 0.411], [0.12, 2.79, 10.142], [4.163, 12.564, 2.574], [6.631, 0.254, 0.394], [6.511, 5.58, 1.871], [8.067, 3.358, 7.058], [10.326, 1.295, 9.147], [9.649, 10.168, 9.737], [3.735, 8.753, 5.068]]}}, "structure_relaxed_by_dft": {"cubic_cell_side_angstrom": 14.349, "positions_angstrom": {"As": [[1.662, 8.813, 6.127], [4.426, 10.629, 0.145], [4.843, 7.607, 7.033], [6.344, 3.057, 4.541], [12.886, 7.85, 4.264], [4.957, 2.34, 7.932], [6.293, 7.781, 0.597], [3.186, 6.452, 13.356], [1.413, 0.424, 0.805], [3.029, 5.503, 2.523], [1.134, 4.132, 1.601], [1.391, 2.721, 3.639], [2.402, 2.664, 8.995], [12.455, 13.232, 13.687], [8.661, 12.406, 10.164], [7.123, 13.287, 4.298], [11.541, 13.063, 2.855], [8.246, 8.829, 11.115], [11.053, 7.232, 12.408], [4.467, 13.811, 1.295], [4.964, 11.781, 6.809], [7.763, 7.742, 4.811], [10.31, 5.521, 2.723], [2.153, 5.941, 9.561], [4.824, 4.475, 1.159], [5.897, 4.622, 7.632], [4.776, 13.919, 9.72], [0.75, 12.059, 11.24], [14.184, 5.101, 10.367], [14.312, 7.68, 13.064], [13.487, 6.501, 6.304], [10.857, 13.387, 9.555], [8.871, 2.003, 2.693], [14.105, 11.355, 8.123], [9.323, 1.907, 11.516], [12.718, 13.209, 6.408], [9.624, 9.217, 13.146], [6.702, 12.968, 12.955], [13.756, 2.578, 6.776], [11.787, 2.817, 0.74], [8.693, 11.347, 4.176], [7.377, 1.626, 8.571], [5.754, 10.615, 8.938], [10.458, 7.484, 7.328]], "Se": [[9.736, 11.647, 2.032], [10.482, 3.996, 11.683], [0.085, 5.283, 12.777], [0.934, 8.215, 3.903], [14.228, 0.493, 13.252], [5.296, 5.063, 5.37], [12.888, 8.196, 11.163], [2.335, 2.576, 0.158], [10.059, 8.431, 5.107], [7.062, 2.518, 10.769], [13.238, 12.181, 1.344], [0.986, 10.123, 9.829], [10.406, 3.377, 3.943], [3.086, 0.802, 10.81], [4.902, 1.508, 5.726], [4.934, 2.568, 2.6], [13.931, 3.898, 4.697], [0.214, 13.431, 9.288], [12.384, 1.013, 5.426], [4.476, 11.671, 10.655], [12.43, 11.647, 4.611], [0.069, 0.881, 2.734], [3.479, 13.368, 7.765], [2.002, 4.705, 7.54], [2.151, 8.301, 12.161], [1.386, 1.331, 6.868], [8.654, 7.475, 0.164], [10.546, 12.673, 7.301], [2.864, 7.484, 1.178], [7.086, 12.896, 6.704], [12.619, 6.241, 2.467], [9.539, 6.858, 10.559], [12.162, 2.601, 12.661], [9.094, 12.947, 12.48], [3.655, 12.766, 13.61], [12.649, 8.462, 7.578], [4.158, 8.794, 8.986], [5.533, 6.871, 12.847], [1.318, 11.203, 6.226], [9.018, 0.427, 4.568], [7.111, 8.428, 7.039], [11.437, 5.319, 6.786], [12.956, 11.415, 12.192], [3.585, 4.392, 10.571], [6.78, 10.756, 13.911], [7.078, 9.668, 3.515], [10.235, 0.969, 0.917], [10.171, 4.597, 0.509], [0.21, 2.788, 10.223], [4.549, 11.63, 2.357], [6.739, 0.006, 0.579], [6.525, 5.867, 2.123], [8.072, 3.564, 7.263], [10.197, 1.373, 9.305], [9.692, 10.245, 9.797], [3.882, 8.906, 5.201]]}}, "structure_as_vasp_had_left_it": {"cubic_cell_side_angstrom": 14.361, "positions_angstrom": {"As": [[1.549, 8.791, 6.068], [4.484, 10.808, 0.693], [4.639, 7.534, 6.853], [6.27, 2.947, 4.451], [12.729, 7.922, 4.236], [5.016, 2.356, 7.919], [6.22, 7.59, 0.502], [3.148, 6.233, 13.283], [1.349, 0.412, 0.856], [2.991, 5.445, 2.478], [1.0, 4.14, 1.651], [1.334, 2.757, 3.699], [2.261, 2.737, 8.836], [12.519, 12.966, 13.762], [8.668, 12.469, 10.146], [7.217, 13.314, 4.405], [11.588, 13.05, 2.939], [8.205, 8.888, 11.12], [11.068, 7.285, 12.349], [4.378, 14.197, 0.766], [4.897, 11.913, 6.81], [7.504, 7.718, 4.541], [10.209, 5.511, 2.641], [2.148, 6.032, 9.606], [4.685, 4.278, 1.075], [5.973, 4.614, 7.5], [5.009, 13.931, 9.932], [0.991, 12.786, 11.427], [14.19, 5.108, 10.409], [14.352, 7.708, 13.037], [13.327, 6.672, 6.356], [10.927, 13.423, 9.659], [8.895, 1.878, 2.723], [0.167, 11.047, 8.726], [9.383, 1.974, 11.389], [12.876, 13.241, 6.453], [9.58, 9.216, 13.18], [6.749, 12.836, 13.013], [13.66, 2.617, 6.755], [11.779, 2.811, 0.742], [8.69, 11.311, 4.237], [7.435, 1.701, 8.441], [5.816, 10.425, 8.64], [10.182, 7.409, 7.188]], "Se": [[9.731, 11.703, 2.101], [10.578, 4.034, 11.615], [14.333, 5.294, 12.817], [0.75, 8.397, 3.829], [14.013, 0.515, 13.456], [5.197, 4.951, 5.266], [12.943, 8.219, 11.107], [2.115, 2.606, 0.132], [9.85, 8.249, 4.897], [7.182, 2.707, 10.596], [13.288, 12.085, 1.473], [2.0, 10.881, 10.298], [10.38, 3.386, 3.881], [3.404, 0.571, 11.264], [4.97, 1.385, 5.748], [4.749, 2.406, 2.591], [13.869, 3.957, 4.706], [14.358, 13.402, 9.248], [12.334, 1.002, 5.466], [5.232, 11.473, 10.656], [12.461, 11.634, 4.691], [0.092, 0.83, 2.85], [3.572, 13.42, 8.07], [1.917, 4.755, 7.561], [2.21, 8.163, 12.127], [1.334, 1.42, 6.864], [8.617, 7.373, 0.056], [10.761, 12.576, 7.435], [2.88, 7.379, 1.088], [7.12, 12.872, 6.805], [12.514, 6.298, 2.44], [9.515, 6.93, 10.531], [12.166, 2.593, 12.678], [9.109, 12.847, 12.489], [3.727, 12.495, 13.475], [12.265, 8.581, 7.514], [4.1, 8.679, 8.893], [5.497, 6.662, 12.762], [1.253, 11.168, 6.528], [9.155, 0.383, 4.652], [6.964, 8.192, 6.841], [11.356, 5.332, 6.734], [13.675, 11.315, 12.457], [3.659, 4.595, 10.595], [6.827, 10.824, 0.005], [6.931, 9.824, 3.473], [10.281, 0.913, 0.92], [10.16, 4.566, 0.43], [0.231, 2.788, 10.299], [4.439, 12.448, 2.474], [6.75, 0.212, 0.308], [6.504, 5.612, 1.945], [8.138, 3.58, 7.025], [10.32, 1.376, 9.22], [9.624, 10.275, 9.744], [3.759, 9.001, 5.128]]}}, "notes_on_the_results": {"why_null": "Values of youngs_modulus_gpa, bulk_modulus_gpa and shear_modulus_gpa that aren't known to be sound are left out."}, "run_times": ["melt and quench on a learned NEP in LAMMPS, and an anneal on PET-MAD-S 1.6, 6 runs (100 atoms): 860 to 1,856 s each on 4 vCPUs (AMD EPYC).", "r²SCAN+rVV10 relaxation in our DFT code, 6 runs (100 atoms): 156 to 411 s each on 8 vCPUs (Intel Xeon).", "r²SCAN optical spectrum and HSE06 levels in our DFT code, 6 runs (100 atoms): 120 to 185 s each on 16 vCPUs (AMD EPYC, Intel Xeon)."]}